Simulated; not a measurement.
{"formula": "Sc2RuGe", "space_group": "P4/mmm", "property": "plasma frequency and Fermi velocity", "method": {"name": "r²SCAN", "program": "The DFT code and BoltzTraP2 26.3.1", "known_error": "In our tests on 28 metals, its plasma frequencies missed the measured ones by 13% in the median and were mostly too high, most of all in the magnets Fe and FeSn, at 1.7 and 2.6 times the measured."}, "notes": ["BoltzTraP2 interpolated the bands from 256 irreducible k-points. The sums over the Fermi surface are at 300 K, without spin–orbit coupling. The plasma frequency is Drude's, unscreened. All electrons are taken to have one mean free path λ, which isn't calculated. Correlations that make electrons heavier are left out."], "values": {"plasma_frequency_eV": 4.73, "rms_fermi_velocity_1e5_m_per_s": 7.02, "resistivity_times_mean_free_path_1e-16_ohm_m2": 16.0, "lowest_plasma_frequency_eV": 3.93, "highest_plasma_frequency_eV": 6.03, "resistivity_times_mean_free_path_along_best_axis_1e-16_ohm_m2": 10.2, "resistivity_times_mean_free_path_along_worst_axis_1e-16_ohm_m2": 22.3}, "structure": {"cell": {"a": 3.321, "c": 6.325}, "sites": [["Sc", "2g", 0, 0, 0.2377], ["Ru", "1c", 0.5, 0.5, 0], ["Ge", "1d", 0.5, 0.5, 0.5]], "relaxed_in": "r²SCAN", "starting_structure": "a calculated one from the Alexandria database"}, "ground_state": {"method": "r²SCAN", "program": "dft", "energy_above_hull_meV_per_atom": 88, "magnetic_order": "none"}, "notes_on_the_results": {"notes": ["The plasma frequency is 3.93 eV in the ab plane and 6.03 along c, with a root mean square of 4.73. On their own k-mesh, these sums have 0.30 states per eV and atom at the Fermi level.", "The resistivity times λ is 22.3 × 10⁻¹⁶ Ω m² in the ab plane and 10.2 along c, with a harmonic mean of 16.0."]}, "run_times": {"this_property": ["r²SCAN single point with band energies, 3 runs (4 atoms, 648 k-points): from 9 s (bands at 108 k-points) to 11 s (bands at 320 k-points) on 4 vCPUs (AMD EPYC), summing to 31 s.", "BoltzTraP2, band interpolation and Boltzmann transport, 2 runs (4 atoms, 3 bands): 8 s (108 irreducible k-points) and 9 s (256 irreducible k-points) on 4 vCPUs (AMD EPYC).", "Together these used 3.2 vCPU-minutes."]}}